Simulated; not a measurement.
{"formula": "KCu2TcCl8", "space_group": "P-1", "property": "band gap", "method": {"name": "HSE06, without phonons or spin–orbit coupling", "program": "dft", "known_error": "In our tests on 44 magnetic insulators of 3d metals, HSE06 missed the measured gap, mostly an edge of absorption, by 0.7 eV on average, and was usually too wide."}, "notes": ["Whether the gap is direct is judged in the zone of the magnetic cell, which is twice as large as the crystal's primitive cell and folds its bands.", "The remaining notes are on the crystal's structure and ground state.", "r²SCAN binds monovalent Cu in halides too weakly against divalent Cu and the metal, by 0.3 to 0.5 eV for each Cu atom in our tests against measurement. So it makes the real CuCl, CuBr and CuI unstable, and halides with less Cu too stable.", "r²SCAN+rVV10 can choose the wrong magnetic order, or give one to a crystal that really has none."], "structure": {"cell": {"a": 5.98, "b": 6.45, "c": 8.125, "alpha": 72.09, "beta": 81.18, "gamma": 83.93}, "sites": [["K", "1a", 0, 0, 0], ["Cu", "2i", 0.4879, 0.5163, 0.8116], ["Tc", "1g", 0, 0.5, 0.5], ["Cl", "2i", 0.0901, 0.5114, 0.7739], ["Cl", "2i", 0.1619, 0.8323, 0.3618], ["Cl", "2i", 0.352, 0.3036, 0.4558], ["Cl", "2i", 0.5005, 0.7714, 0.9539]], "relaxed_in": "r²SCAN+rVV10", "starting_structure": "a calculated one from the Alexandria database"}, "values": {"band_gap_eV": 0.98, "gap_type": "indirect, but nearly direct", "least_direct_gap_eV": 1.0}, "ground_state": {"method": "r²SCAN+rVV10", "program": "dft", "energy_above_hull_meV_per_atom": 37, "band_gap_eV": 0.39, "magnetic_order": "antiferromagnetic"}, "run_times": {"this_property": ["HSE06 single point with band energies, 2 runs (24 atoms, 18 k-points, bands at 7 k-points, spin-polarised): 96 s to 1.9 min each on 32 vCPUs (Intel Xeon).", "PBEsol+U single point, 6 runs (24 atoms, 6 k-points, spin-polarised): 12 to 27 s each on 4 vCPUs (Intel Xeon), summing to 2.1 min.", "PBEsol+U search for the lowest filling of the orbitals (24 atoms, 6 k-points, spin-polarised, light settings): 24 s on 4 vCPUs (Intel Xeon).", "Together these used 2.1 vCPU-hours."]}}